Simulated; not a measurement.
{"material": "amorphous SiO₂/largely crystalline HfO₂ with an oxide layer of 75% W and 25% Rb", "family": "dipole layers between amorphous silica and largely crystalline hafnia", "design": {"dopant": "W", "codopant": "Rb", "share": 25}, "added_cations_1e14_per_cm2": {"Rb": 1.81, "W": 5.44}, "method": "Learned potentials made this structure. NEP89 quenched the two films, and PET-MAD relaxed them, and then, with every mass set to 25 u, melted the middle of the stack at 5000 K, held it at 3200 K for 4.5 ps, cooled it to 1400 K in 9 ps and then to 100 K, and relaxed it. r²SCAN at 500 eV (PAW, Γ point, dipole correction) then relaxed it for up to 12 steps, towards 0.12 eV/Å. Atoms tagged 0 stayed where the potentials put them, and those tagged 2 moved as one body. The undoped stacks' and crystalline oxides' values were calculated beforehand in the DFT code, with the same PAW files. A threshold shift is the vacuum step of a blank, which is the same stack with a layer of HfO₂, less this stack's.", "check_against_measurements": "This method missed its check: for six elements, differences between mean shifts were 0.32 V off, where 0.25 was allowed and predicting no change gives 0.44. That supports a large change's direction, and not its size. The other quantities are unchecked. No measured shift was compared for Rb. No measured shift was compared for W.", "limits": "There is no silicon channel, gate metal or fixed charge, and the layer was put at the interface by hand. The potentials have no explicit long-range electrostatics. PET-MAD's energies favour large dipoles more than r²SCAN's do, so it probably exaggerates differences between layers. The slab's free faces can set its gap. The melt's height is fixed by an assumed volume for each oxide, which the added thickness mostly repeats.", "note": "This is one small glass. Its step scatters from glass to glass by 0.6 to 1.2 V, depending on the layer, so only the mean of many is a prediction. A state's shares are as the DFT code divides it among the atoms, and another division would give other shares.", "zero_of_the_shifts": "The blank only adds HfO₂ to HfO₂, which should shift nothing, yet its vacuum step lies 0.26 ± 0.05 V from that of the stack with no layer, for an unknown cause. So the zero of these shifts is unsure by about that much, and those from the blank were mostly more negative than the measured ones.", "threshold_shift_of_all_cells_V": {"mean": -0.943, "standard_error": 0.091, "cells": 125, "mean_from_the_stack_with_no_layer": -0.665}, "r2SCAN": {"vacuum_step_hafnia_less_silica_eV": 1.128, "slab_gap_eV": 2.808, "highest_filled_state_shares": {"O": 0.96, "Si": 0.0, "Hf": 0.04, "Rb": 0.0, "W": 0.0}, "lowest_empty_state_shares": {"O": 0.66, "Si": 0.29, "Hf": 0.0, "Rb": 0.01, "W": 0.04}, "threshold_shift_V": -2.104, "largest_force_left_eV_per_angstrom": 0.114, "dopants": {"Rb": {"effective_coordination_number": 5.97, "oxygen_bond_angstrom": 2.948, "share_of_its_oxygens_on_Si": 0.31, "share_of_its_oxygens_on_Hf": 0.23}, "W": {"effective_coordination_number": 4.13, "oxygen_bond_angstrom": 1.811, "share_of_its_oxygens_on_Si": 0.0, "share_of_its_oxygens_on_Hf": 0.43}}, "Si_O_Si_bridges": 48, "oxygens_on_one_Si": 0, "O_O_bonds": 0}, "structure_from_the_learned_potentials": {"cell_angstrom": [10.5, 10.5, 31.0], "elements": "O O O O O O Si O Si Si Si O O O O O Si Si Si O O O O O O Si Si Si O O O Si O O O O Si O O O O Si O O O O Si Si O O Si Si O O Si O O O O O Si Si Si Si O O O Si O O O Si O O Hf O O Hf O Hf O O O Hf O Hf O O O O Hf O Hf Hf Hf Hf O O O O O O Hf O O O Hf O Hf O O O O Hf O O Hf Hf O O O Hf O O Hf O Hf O O O Hf Hf O O O Hf Hf O O O O Hf O O O Rb O O O O O Rb O O O O W O O W O W O O O W W O W O O", "tags": "101110011011010001010010011000100001011110010000100011110011111001010101211122122221221112212111211211222111121122221212211221122111221221112221111111111111111111111111111", "positions_angstrom": [[7.779, 2.619, 10.039], [5.072, 6.774, 6.704], [5.949, 5.663, 9.876], [8.147, 4.3, 12.005], [0.794, 8.329, 12.209], [7.881, 7.636, 6.367], [1.552, 8.604, 6.71], [3.8, 6.456, 10.901], [4.356, 5.317, 9.908], [4.148, 9.952, 6.542], [8.016, 0.047, 11.888], [3.969, 3.883, 10.565], [2.979, 3.093, 6.611], [0.959, 5.561, 17.618], [3.766, 5.393, 8.434], [9.77, 1.144, 8.799], [4.413, 2.364, 6.843], [5.451, 8.852, 12.313], [8.202, 1.289, 9.203], [3.515, 2.186, 12.627], [1.189, 4.68, 8.193], [5.832, 3.13, 6.535], [9.558, 10.172, 12.263], [2.469, 7.542, 7.574], [9.342, 5.638, 5.646], [0.976, 6.783, 11.821], [3.329, 0.649, 12.092], [9.357, 4.074, 6.093], [6.7, 7.83, 8.559], [0.802, 9.751, 7.573], [1.098, 6.526, 10.203], [0.252, 5.694, 9.054], [4.373, 0.968, 5.995], [9.897, 6.681, 8.054], [2.63, 5.498, 6.111], [8.001, 6.797, 10.824], [3.447, 0.871, 8.996], [7.961, 1.593, 12.41], [0.623, 9.872, 10.152], [5.898, 2.965, 12.003], [10.083, 6.043, 12.266], [7.42, 2.819, 6.815], [1.883, 1.278, 8.813], [4.312, 4.835, 12.967], [0.444, 3.66, 6.005], [4.423, 2.023, 8.431], [1.805, 4.212, 6.736], [0.62, 0.262, 8.812], [2.229, 8.642, 17.377], [3.784, 10.035, 8.135], [9.432, 7.019, 6.514], [6.34, 7.835, 6.981], [4.352, 10.011, 12.636], [9.665, 4.88, 9.951], [6.613, 7.154, 10.019], [2.221, 6.415, 12.786], [8.34, 2.939, 5.407], [7.462, 1.465, 7.748], [6.941, 9.556, 12.652], [3.718, 0.629, 10.537], [4.383, 3.464, 12.088], [8.925, 5.502, 11.246], [3.817, 6.333, 12.53], [3.541, 6.37, 7.159], [8.438, 3.956, 7.491], [7.82, 0.064, 10.247], [2.795, 9.296, 5.837], [7.433, 2.905, 11.595], [5.598, 9.187, 6.417], [5.774, 8.288, 10.828], [0.24, 7.899, 5.97], [0.562, 9.823, 11.75], [7.769, 3.078, 23.575], [9.888, 8.357, 17.905], [4.833, 4.646, 20.054], [8.868, 2.83, 19.948], [7.768, 10.079, 23.576], [3.93, 1.324, 24.072], [6.311, 7.201, 19.36], [1.265, 6.573, 25.168], [7.812, 1.326, 25.532], [10.297, 6.575, 23.774], [10.296, 3.075, 23.776], [7.599, 3.169, 21.344], [2.559, 4.824, 25.544], [1.265, 3.073, 25.168], [8.928, 1.181, 21.924], [3.673, 8.394, 21.952], [6.404, 1.266, 21.605], [7.812, 4.825, 25.531], [6.519, 3.072, 25.162], [1.193, 8.259, 21.805], [9.182, 4.824, 24.06], [2.198, 3.183, 21.468], [4.952, 1.338, 20.185], [7.498, 10.068, 21.524], [0.119, 1.323, 25.588], [3.627, 2.992, 20.028], [8.972, 8.372, 21.994], [5.372, 1.322, 25.593], [2.905, 3.402, 17.439], [8.814, 9.944, 19.894], [1.265, 10.072, 25.168], [0.118, 4.824, 25.59], [2.518, 6.577, 23.586], [6.385, 5.034, 21.241], [7.687, 8.557, 18.624], [8.778, 4.876, 21.956], [10.284, 8.44, 20.4], [10.295, 10.073, 23.777], [9.406, 5.051, 15.043], [0.867, 10.093, 19.992], [5.043, 10.073, 23.78], [6.519, 6.572, 25.161], [2.56, 1.327, 25.545], [5.372, 8.322, 25.593], [4.884, 8.361, 20.317], [9.182, 1.324, 24.06], [1.109, 1.45, 21.649], [2.517, 3.078, 23.585], [7.77, 6.577, 23.575], [7.687, 6.562, 21.449], [4.151, 10.062, 15.769], [2.56, 8.326, 25.542], [3.931, 8.323, 24.071], [6.401, 8.257, 21.727], [2.317, 6.514, 21.44], [5.372, 4.823, 25.593], [7.811, 8.325, 25.53], [8.35, 1.944, 15.748], [2.282, 10.136, 21.488], [10.089, 1.297, 20.205], [0.118, 8.322, 25.59], [5.043, 3.073, 23.78], [3.705, 4.783, 21.918], [6.519, 10.072, 25.162], [9.183, 8.323, 24.06], [7.724, 9.952, 17.107], [6.102, 3.002, 19.855], [8.745, 7.178, 19.793], [5.044, 6.572, 23.779], [3.93, 4.823, 24.072], [2.517, 10.079, 23.586], [3.619, 10.027, 19.906], [1.212, 7.204, 19.483], [10.419, 2.355, 13.73], [1.611, 4.575, 14.537], [1.743, 0.292, 12.351], [4.833, 7.515, 13.07], [10.051, 10.321, 15.4], [6.297, 9.867, 19.747], [8.696, 7.814, 14.546], [5.22, 5.168, 18.062], [2.163, 0.776, 17.316], [4.768, 0.875, 18.06], [0.378, 3.267, 16.518], [0.492, 5.109, 15.733], [4.674, 8.488, 17.994], [3.699, 1.23, 21.891], [5.423, 6.813, 17.361], [3.825, 6.554, 20.038], [0.918, 7.456, 17.634], [1.22, 4.886, 21.327], [4.563, 6.702, 15.883], [7.118, 7.275, 16.92], [1.514, 2.466, 17.706], [3.698, 10.11, 17.399], [0.659, 7.048, 15.764], [9.037, 0.605, 16.588], [1.113, 2.704, 19.459], [10.088, 1.182, 17.986]]}, "structure_after_r2SCAN": {"cell_angstrom": [10.5, 10.5, 31.0], "elements": "O O O O O O Si O Si Si Si O O O O O Si Si Si O O O O O O Si Si Si O O O Si O O O O Si O O O O Si O O O O Si Si O O Si Si O O Si O O O O O Si Si Si Si O O O Si O O O Si O O Hf O O Hf O Hf O O O Hf O Hf O O O O Hf O Hf Hf Hf Hf O O O O O O Hf O O O Hf O Hf O O O O Hf O O Hf Hf O O O Hf O O Hf O Hf O O O Hf Hf O O O Hf Hf O O O O Hf O O O Rb O O O O O Rb O O O O W O O W O W O O O W W O W O O", "tags": "101110011011010001010010011000100001011110010000100011110011111001010101211122122221221112212111211211222111121122221212211221122111221221112221111111111111111111111111111", "positions_angstrom": [[7.809, 2.62, 10.042], [5.072, 6.774, 6.704], [5.942, 5.666, 9.862], [8.158, 4.301, 12.01], [0.939, 8.307, 12.177], [7.881, 7.636, 6.367], [1.552, 8.604, 6.71], [3.785, 6.44, 10.91], [4.355, 5.309, 9.917], [4.148, 9.952, 6.542], [8.051, 0.015, 11.894], [3.999, 3.864, 10.562], [2.979, 3.093, 6.611], [1.806, 4.904, 18.163], [3.766, 5.393, 8.434], [9.77, 1.144, 8.799], [4.413, 2.364, 6.843], [5.46, 8.832, 12.341], [8.202, 1.289, 9.203], [3.558, 2.164, 12.612], [1.189, 4.68, 8.193], [5.832, 3.13, 6.535], [9.584, 10.094, 12.266], [2.469, 7.542, 7.574], [9.342, 5.638, 5.646], [1.0, 6.744, 11.826], [3.342, 0.636, 12.09], [9.357, 4.074, 6.093], [6.7, 7.83, 8.559], [0.802, 9.751, 7.573], [1.109, 6.503, 10.199], [0.252, 5.694, 9.054], [4.373, 0.968, 5.995], [9.897, 6.681, 8.054], [2.63, 5.498, 6.111], [8.006, 6.785, 10.804], [3.447, 0.871, 8.996], [8.038, 1.572, 12.413], [0.624, 9.866, 10.144], [5.938, 2.912, 11.978], [10.082, 6.06, 12.265], [7.42, 2.819, 6.815], [1.883, 1.278, 8.813], [4.392, 4.818, 12.941], [0.444, 3.66, 6.005], [4.423, 2.023, 8.431], [1.805, 4.212, 6.736], [0.62, 0.262, 8.812], [2.958, 7.975, 18.044], [3.784, 10.035, 8.135], [9.432, 7.019, 6.514], [6.34, 7.835, 6.981], [4.359, 9.997, 12.639], [9.664, 4.882, 9.944], [6.613, 7.149, 10.025], [2.208, 6.265, 12.798], [8.34, 2.939, 5.407], [7.462, 1.465, 7.748], [6.942, 9.561, 12.638], [3.725, 0.604, 10.528], [4.429, 3.436, 12.087], [8.932, 5.505, 11.249], [3.818, 6.291, 12.542], [3.541, 6.37, 7.159], [8.438, 3.956, 7.491], [7.837, 0.062, 10.249], [2.795, 9.296, 5.837], [7.483, 2.884, 11.61], [5.598, 9.187, 6.417], [5.772, 8.262, 10.848], [0.24, 7.899, 5.97], [0.596, 9.793, 11.747], [8.565, 2.378, 24.308], [10.612, 7.682, 18.549], [5.608, 3.959, 20.747], [9.633, 2.135, 20.676], [8.564, 9.379, 24.309], [4.726, 0.624, 24.806], [7.061, 6.563, 20.018], [2.061, 5.873, 25.901], [8.608, 0.626, 26.266], [11.093, 5.875, 24.507], [11.092, 2.375, 24.509], [8.372, 2.501, 22.069], [3.356, 4.124, 26.277], [2.061, 2.373, 25.901], [9.748, 0.453, 22.642], [4.473, 7.716, 22.679], [7.204, 0.604, 22.346], [8.608, 4.125, 26.264], [7.316, 2.372, 25.895], [1.996, 7.543, 22.494], [9.978, 4.124, 24.793], [3.007, 2.495, 22.203], [5.754, 0.643, 20.921], [8.285, 9.39, 22.266], [0.915, 0.624, 26.321], [4.401, 2.303, 20.734], [9.774, 7.677, 22.72], [6.169, 0.623, 26.327], [3.674, 2.732, 18.143], [9.584, 9.247, 20.606], [2.062, 9.372, 25.901], [0.914, 4.125, 26.323], [3.315, 5.877, 24.32], [7.172, 4.375, 21.916], [8.467, 7.878, 19.35], [9.56, 4.181, 22.68], [11.062, 7.743, 21.126], [11.091, 9.373, 24.51], [10.084, 4.458, 15.698], [1.63, 9.395, 20.723], [5.839, 9.373, 24.514], [7.315, 5.872, 25.894], [3.356, 0.627, 26.278], [6.168, 7.622, 26.326], [5.653, 7.686, 21.035], [9.978, 0.624, 24.794], [1.909, 0.78, 22.33], [3.313, 2.378, 24.318], [8.566, 5.877, 24.308], [8.489, 5.869, 22.196], [4.887, 9.406, 16.488], [3.356, 7.626, 26.275], [4.728, 7.623, 24.804], [7.202, 7.561, 22.419], [3.126, 5.808, 22.201], [6.168, 4.123, 26.326], [8.608, 7.625, 26.263], [8.764, 1.502, 16.77], [3.066, 9.446, 22.213], [10.868, 0.612, 20.915], [0.914, 7.622, 26.323], [5.839, 2.373, 24.514], [4.51, 4.088, 22.638], [7.315, 9.372, 25.896], [9.979, 7.623, 24.793], [8.423, 9.334, 17.869], [6.872, 2.318, 20.577], [9.513, 6.498, 20.51], [5.84, 5.872, 24.512], [4.726, 4.123, 24.805], [3.313, 9.38, 24.319], [4.361, 9.327, 20.594], [1.93, 6.486, 20.124], [10.26, 1.949, 14.441], [2.254, 4.118, 14.978], [1.757, 0.285, 12.339], [4.796, 7.503, 13.08], [10.442, 9.998, 15.921], [7.038, 9.23, 20.508], [9.362, 7.321, 15.396], [5.935, 4.537, 18.755], [2.909, 0.127, 18.01], [5.53, 0.194, 18.772], [1.192, 2.645, 17.057], [1.219, 4.507, 16.298], [5.406, 7.804, 18.677], [4.497, 0.521, 22.61], [6.204, 6.166, 18.037], [4.595, 5.877, 20.771], [1.658, 6.788, 18.314], [2.023, 4.193, 22.046], [5.444, 6.076, 16.502], [7.916, 6.628, 17.642], [2.259, 1.829, 18.346], [4.441, 9.452, 18.122], [1.323, 6.43, 16.404], [9.607, 0.109, 17.344], [1.872, 2.035, 20.096], [10.817, 0.539, 18.656]]}, "run_times": ["melt and quench of 2 cells with the learned potential PET-MAD, 64 runs (171 atoms): 2,789 to 5,677 s each on 4 vCPUs (AMD EPYC, Intel Xeon).", "r²SCAN relaxation, 128 runs (171 atoms): 146 to 1,477 s each on 16 vCPUs (AMD EPYC, Intel Xeon).", "HSE06 single point, 4 runs (171 atoms): 483 to 1,180 s each on 16 vCPUs (AMD EPYC, Intel Xeon)."]}